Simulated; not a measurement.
{"formula": "Na2Cr2SnSe6", "space_group": "C2/m", "property": "altermagnetism and spin splitting", "method": {"name": "r²SCAN", "program": "dft", "known_error": "Its classing of a given order agreed with a second analysis for all 137 antiferromagnets in our tests, so it is as sure as the calculated order and structure."}, "notes": ["The values leave out spin–orbit coupling.", "The remaining notes are on the crystal's structure and ground state.", "With spin–orbit coupling a gap in r²SCAN is usually too narrow, so it needn't be nearer the real one than the gap without.", "r²SCAN can choose the wrong magnetic order, or give one to a crystal that really has none."], "caution": "The crystal's structure or ground state is in some doubt; see the notes after the results.", "structure": {"cell": {"a": 6.502, "b": 11.361, "c": 7.313, "beta": 106.62}, "sites": [["Na", "4g", 0, 0.1621, 0], ["Cr", "4h", 0, 0.3321, 0.5], ["Sn", "2c", 0, 0, 0.5], ["Se", "4i", 0.2802, 0, 0.2935], ["Se", "8j", 0.2403, 0.1754, 0.7047]], "relaxed_in": "r²SCAN", "starting_structure": "a calculated one from the Alexandria database"}, "values": {"is_altermagnet": false, "largest_spin_moment_within_a_sphere_μB": 2.91}, "ground_state": {"method": "r²SCAN", "program": "dft", "energy_above_hull_meV_per_atom": 0, "magnetic_order": "antiferromagnetic"}, "notes_on_the_results": {"notes": ["In the calculated order, spins are parallel out to 3.75 Å, and opposed in all of the Cr–Cr pairs at 3.82 Å. The real crystal's pattern can be another.", "It isn't an altermagnet, since a translation takes one spin's atoms to the other's, which makes the two spins' bands the same at every k-point. None of the orders that were searched is one.", "The remaining notes are on the crystal's structure and ground state.", "The ground state's band edges weren't searched for again with spin–orbit coupling, so its gap with that may be too wide.", "Without a U, the gap in r²SCAN of a compound with moments on an open d shell can be several times too narrow."]}}